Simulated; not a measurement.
{"conductor": "MoSi2 (C11b)", "grain_boundary": "asymmetric 60° boundary (-9 3 4)/(-5 -1 20)", "guest": "Si in place of Mo", "series": ["Si in place of Mo at the asymmetric 60° boundary (-9 3 4)/(-5 -1 20) of MoSi2 (C11b)", "3.32 guests per nm² at the asymmetric 60° boundary (-9 3 4)/(-5 -1 20) of MoSi2 (C11b)"], "method_of_the_energies": "Plane-wave PAW DFT in our DFT code, at 0 K, without vibrations or spin–orbit coupling. The periodic cell has 297 atoms, and two boundaries about 17 Å apart, which an inversion makes alike. r²SCAN relaxed its atoms (to 0.015 eV/Å, on a coarser mesh, and without the program's test for saddles) and its third vector. The energies are single points on a mesh of 16 k-points in the whole zone, in a single layer along the normal, with a Gaussian smearing of 0.15 eV extrapolated to none, and with the search for lower electronic states on. Those in PBEsol and RPBE are on r²SCAN's structures, scaled evenly to each method's own bulk volume. The plane waves fade out smoothly around 450 eV in r²SCAN, 450 eV in PBEsol and 450 eV in RPBE. The segregation energy is the mean cost of moving a guest to the boundary from the perfect crystal, so a negative one favours the boundary. In the perfect crystal the guest is the same antisite, which needn't be the way in which the crystal takes up that excess. That cell is fixed, and has 288 sites and 36 k-points. Any of the host's formula units that are gained or lost count at the bulk's energy. The clean boundary has the same cutoffs and k-points.", "method_of_the_resistance": "Landauer transmission at zero bias between two semi-infinite perfect crystals, from plane-wave PAW DFT in our DFT code, in r²SCAN, PBEsol and LAK (the meta-GGA of Lebeda, Aschebrock and Kümmel), all on one structure. The junction's potential comes from a slab of 510 atoms, with about 20 Å or more of each crystal, k-points that span 38 Å or more, a Gaussian smearing of 0.1 eV and no search for lower electronic states. Each crystal's potential comes from a bulk run of its own. The plane waves fade out smoothly around 450 eV in r²SCAN, 300 eV in PBEsol and 570 eV in LAK. The conductance per area, G, is averaged over the electrons' energies at 300 K, with the atoms at rest, and is summed over 114 inequivalent k-points in r²SCAN, on a fixed mesh of 16×14. With G₁ and G₂ the perfect crystals' ballistic conductances, the specific resistance is 1/G − (1/G₁ + 1/G₂)/2, a formula that takes the arriving electrons' directions to be randomised. 1 fΩ m² is 10⁻¹⁵ Ω m². The junction is one boundary of the periodic cell, cut midway to the next on each side, and not relaxed again. The program's second, refined self-consistent run was left out.", "structure_found_by": "The clean boundary is the lowest that r²SCAN relaxed after a search on learned potentials. Each of its repeats was given 4 guests. 4 independent searches, and one more from their best, made 8,424 trials on the learned PET-MAD-XS, many with annealing, that varied the guests' places and the host's atoms. The learned PET-MAD ranked the best, and another learned potential annealed the lowest again. r²SCAN relaxed 21 candidates, and this is the lowest that ended soundly, as the relaxation's mesh ranked them. No larger repeat was tried, and the search kept the boundary to a layer about 10 Å thick. The host could rebuild, so the added resistance includes any change of the host's own form, and the segregation energy any gain that the clean boundary's search had missed. A guest here is one more Si atom and one Mo atom fewer, on no fixed site.", "tests": "For three lone O and C atoms at such boundaries in Ru and Cu, finer meshes at the boundary changed the segregation energy by at most 0.025 eV (2.5%). A finer sum over k-points, with 15 Å of each crystal in place of 11, changed the added resistance by at most 3% of itself. Thicker grains weren't tested with a guest. Without one, grains about 1.7 times as thick changed the resistance by 7% in MoSi2, by 4% in Cu and by under 2% in seven other conductors. On 15 ordered grain boundaries in 11 conductors, 25 Å of each crystal in the slab changed the resistance by at most 0.5%. As a second code, SIESTA with TBtrans repeated 21 of our smaller general boundaries and faults in PBEsol, on the same structures and by the same formula. Of those, 9 had guests, and all were drawn at random. Our DFT code's whole resistance differed from SIESTA's by a median 0.9%, and by at most 19%.", "lab_check": "We found no usable measurement of what a known amount of an impurity adds to a boundary's resistance. On elemental metals' clean boundaries this method missed its lab check, as in earlier studies, since real polycrystals resisted up to several times as much. These energies haven't been compared with measurements.", "geometry": {"chosen": "At random, from the boundaries with unlike planes on the two sides that fit a small periodic cell, are turned by over 15° and lie over 10° from a symmetric one. It stands for a general boundary, but isn't a draw from a real film's.", "lower grain": {"plane": "(-9 3 4)", "along_x": "[-1 -3 0]"}, "upper grain": {"plane": "(-5 -1 20)", "along_x": "[-3 -5 -1]"}, "disorientation_deg": 60, "that_smallest_equivalent_rotation's_axis_from_the_boundary's_normal_deg": 64, "largest_strain_of_either_grain_in_the_plane_percent": 0.14, "r²SCAN_lattice_constants_A": [3.202, 3.202, 7.818]}, "doubts": ["The added resistance includes any change of the host's own form, which wasn't told apart from the guests' effect.", "Some of these results are doubtful; see the notes after them."], "guests_per_nm2": 3.32, "Si_atoms_beyond_the_formula's_per_nm2": 10.0, "segregation_energy_eV": {"r²SCAN": -3.54, "PBEsol": -3.17, "RPBE": -3.16}, "resistance": {"r²SCAN": {"specific_resistance_fOhm_m2": 28.4, "conductance_per_fOhm_m2": 0.0276, "perfect_crystal's_ballistic_conductance_per_fOhm_m2": {"lower grain": 0.117, "upper grain": 0.138}, "percent_of_channels_reflected": {"lower grain": 76.5, "upper grain": 80.0}, "percent_that_must_reflect_for_want_of_a_channel_at_the_same_wavevector_of_this_cell": {"lower grain": 25.0, "upper grain": 36.0}, "change_in_the_resistance_on_every_other_k_point_percent": 3.2}, "PBEsol": {"specific_resistance_fOhm_m2": 22.1, "conductance_per_fOhm_m2": 0.03427, "perfect_crystal's_ballistic_conductance_per_fOhm_m2": {"lower grain": 0.129, "upper grain": 0.157}, "percent_of_channels_reflected": {"lower grain": 73.4, "upper grain": 78.2}, "percent_that_must_reflect_for_want_of_a_channel_at_the_same_wavevector_of_this_cell": {"lower grain": 18.0, "upper grain": 33.0}, "change_in_the_resistance_on_every_other_k_point_percent": 0.4}, "LAK": {"specific_resistance_fOhm_m2": 37.4, "conductance_per_fOhm_m2": 0.02162, "perfect_crystal's_ballistic_conductance_per_fOhm_m2": {"lower grain": 0.105, "upper grain": 0.121}, "percent_of_channels_reflected": {"lower grain": 79.5, "upper grain": 82.1}, "percent_that_must_reflect_for_want_of_a_channel_at_the_same_wavevector_of_this_cell": {"lower grain": 34.0, "upper grain": 42.0}, "change_in_the_resistance_on_every_other_k_point_percent": 3.0}}, "its_range_across_methods_as_percent_of_their_mean": 52.1, "resistivity_that_one_such_boundary_across_a_line_every_10_nm_would_add_uOhm_cm": {"r²SCAN": 284, "PBEsol": 221, "LAK": 374}, "the_clean_boundary": {"r²SCAN_energy_J_m2": 1.73, "specific_resistance_fOhm_m2": {"r²SCAN": 21.0, "PBEsol": 18.5, "LAK": 26.2}}, "added_resistance": {"fOhm_m2": {"r²SCAN": 7.3, "PBEsol": 3.7, "LAK": 11.2}, "as_percent_of_the_clean": {"r²SCAN": 34.9, "PBEsol": 19.9, "LAK": 42.8}, "agreement": "Every method has the resistance rise.", "fOhm_m2_on_every_other_k_point": {"r²SCAN": 8.0, "PBEsol": 4.5, "LAK": 9.1}}, "the_boundary": {"about": "In r²SCAN, against the perfect crystal with as many atoms, so that the excess volume and the changes in pairs include the change of composition. An atom is disturbed if its dozen or so nearest neighbours lie, as a root mean square, over 0.26 Å from their places on either side, where one of the wrong element counts as missing. A guest's neighbours reach to 1.25 times its shortest bond to another element, allowing for the atoms' sizes.", "the_guest_in_the_bulk": {"sort": "in an atom's place", "neighbours_A": [["Si", 2.53], ["Si", 2.53], ["Si", 2.66], ["Si", 2.66], ["Si", 2.69], ["Si", 2.69], ["Si", 2.71], ["Si", 2.71], ["Si", 2.89], ["Si", 2.89], ["Mo", 2.97], ["Mo", 2.98], ["Mo", 3.38], ["Mo", 3.4]], "Voronoi_volume_A3": 14.4, "Bader_charge_e": -0.02}, "with_the_guests": {"repeat's_area_A2": 120.6, "excess_volume_A3_per_A2": 0.36, "disturbed_atoms_per_nm2": 47.3, "thickness_of_their_layer_A": 8.5, "change_in_pairs_within_2.92_A_per_nm2": {"Si–Si": 9.9, "Si–Mo": -36.5, "Mo–Mo": 0.0}, "shortest_distances_A": {"Si–Si": {"here": 2.28, "in_the_bulk": 2.58}, "Si–Mo": {"here": 2.48, "in_the_bulk": 2.6}, "Mo–Mo": {"here": 3.12, "in_the_bulk": 3.2}}, "roomiest_hole's_distance_to_its_atoms_A": {"here": 2.15, "in_the_bulk": 1.73}}, "clean": {"repeat's_area_A2": 120.6, "excess_volume_A3_per_A2": 0.3, "disturbed_atoms_per_nm2": 37.3, "thickness_of_their_layer_A": 6.8, "change_in_pairs_within_2.92_A_per_nm2": {"Si–Si": -2.5, "Si–Mo": -14.9, "Mo–Mo": 0.8}, "shortest_distances_A": {"Si–Si": {"here": 2.27, "in_the_bulk": 2.58}, "Si–Mo": {"here": 2.43, "in_the_bulk": 2.6}, "Mo–Mo": {"here": 2.59, "in_the_bulk": 3.2}}, "roomiest_hole's_distance_to_its_atoms_A": {"here": 2.07, "in_the_bulk": 1.73}}}, "structure": {"repeat_in_the_plane_A": [[10.1225, 0.0, 0.0], [1.0175, 11.9165, 0.0]], "lower_crystal": {"fills_the_heights_below_A": 0.0, "vectors_A": [[10.1225, 0.0, 0.0], [1.0175, 11.9165, 0.0], [2.0227, -4.0297, 0.3325]], "atoms_A": [["Mo", 2.027, 6.045, -0.499], ["Si", 2.028, 8.631, -0.053], ["Si", 2.029, 11.172, 0.385]]}, "atoms_between_A": [["Si", 9.111, 3.285, 0.052], ["Mo", 7.086, 9.901, 0.163], ["Si", 4.053, 4.606, 0.28], ["Si", 2.028, 11.17, 0.386], ["Mo", 9.11, 5.873, 0.498], ["Si", 6.071, 0.572, 0.614], ["Si", 4.05, 7.141, 0.719], ["Mo", 1.012, 1.844, 0.828], ["Si", 9.112, 8.46, 0.946], ["Si", 6.073, 3.11, 1.054], ["Mo", 4.056, 9.726, 1.165], ["Si", 1.014, 4.435, 1.276], ["Si", 9.113, 10.998, 1.379], ["Mo", 6.079, 5.698, 1.513], ["Si", 3.04, 0.397, 1.605], ["Si", 1.016, 6.97, 1.714], ["Mo", 8.096, 1.67, 1.828], ["Si", 6.077, 8.286, 1.945], ["Si", 3.038, 2.94, 2.042], ["Mo", 1.016, 9.557, 2.159], ["Si", 8.101, 4.255, 2.276], ["Si", 6.075, 10.819, 2.391], ["Mo", 3.042, 5.532, 2.494], ["Si", 10.117, 0.232, 2.604], ["Si", 8.108, 6.804, 2.709], ["Mo", 5.064, 1.491, 2.836], ["Si", 3.037, 8.117, 2.95], ["Si", 10.121, 2.772, 3.036], ["Mo", 8.097, 9.389, 3.148], ["Si", 5.05, 4.085, 3.278], ["Si", 3.04, 10.65, 3.374], ["Mo", 10.121, 5.352, 3.485], ["Si", 7.08, 0.044, 3.592], ["Si", 5.05, 6.631, 3.724], ["Mo", 2.021, 1.324, 3.797], ["Si", 10.115, 7.948, 3.961], ["Si", 7.09, 2.599, 4.048], ["Mo", 5.069, 9.2, 4.171], ["Si", 2.021, 3.909, 4.253], ["Si", 10.139, 10.49, 4.356], ["Mo", 7.078, 5.184, 4.499], ["Si", 5.052, 11.788, 4.616], ["Si", 2.024, 6.472, 4.705], ["Mo", 9.1, 1.163, 4.826], ["Si", 7.093, 7.772, 4.931], ["Si", 4.027, 2.42, 5.029], ["Mo", 2.024, 9.048, 5.158], ["Si", 9.094, 3.751, 5.257], ["Si", 7.107, 10.303, 5.409], ["Mo", 4.029, 4.998, 5.503], ["Si", 2.031, 11.62, 5.591], ["Si", 9.101, 6.273, 5.687], ["Mo", 6.063, 0.954, 5.803], ["Si", 0.982, 2.238, 5.952], ["Si", 4.024, 7.585, 5.996], ["Mo", 9.127, 8.873, 6.096], ["Si", 6.046, 3.552, 6.211], ["Si", 4.053, 10.144, 6.334], ["Mo", 1.014, 4.83, 6.414], ["Si", 9.139, 11.441, 6.537], ["Si", 6.047, 6.104, 6.694], ["Mo", 3.038, 0.792, 6.768], ["Si", 0.988, 7.44, 6.973], ["Si", 7.971, 1.857, 7.167], ["Mo", 6.104, 8.674, 7.184], ["Si", 3.092, 3.363, 7.284], ["Si", 0.984, 10.013, 7.414], ["Si", 6.063, 11.266, 7.57], ["Si", 2.959, 5.917, 7.759], ["Mo", 10.113, 0.683, 7.826], ["Si", 8.208, 7.39, 7.854], ["Si", 5.093, 1.88, 8.021], ["Si", 9.281, 5.191, 8.066], ["Mo", 3.041, 8.542, 8.115], ["Si", 0.831, 3.058, 8.262], ["Si", 7.388, 3.821, 8.318], ["Si", 3.08, 11.135, 8.459], ["Mo", 5.004, 4.5, 8.466], ["Si", 5.015, 7.059, 8.895], ["Si", 7.642, 9.441, 9.103], ["Mo", 10.066, 8.527, 9.156], ["Si", 4.966, 9.672, 9.367], ["Si", 9.974, 10.982, 9.541], ["Si", 7.477, 11.748, 9.728], ["Si", 2.031, 7.029, 9.795], ["Mo", 3.927, 0.31, 9.837], ["Si", 1.509, 1.147, 9.873], ["Si", 8.957, 1.602, 9.988], ["Si", 10.272, 5.612, 10.155], ["Mo", 6.432, 2.313, 10.184], ["Si", 3.862, 2.896, 10.19], ["Si", 1.356, 3.55, 10.515], ["Si", 6.339, 4.976, 10.528], ["Si", 8.5, 4.021, 10.689], ["Si", 3.833, 5.454, 10.691], ["Si", 8.645, 7.081, 10.792], ["Si", 6.345, 7.468, 11.041], ["Si", 1.513, 9.051, 11.109], ["Mo", 3.895, 8.061, 11.166], ["Si", 9.014, 9.384, 11.404], ["Mo", 6.442, 10.019, 11.464], ["Si", 3.896, 10.623, 11.578], ["Si", 1.365, 11.343, 11.741], ["Mo", 7.968, 0.018, 11.832], ["Si", 5.429, 0.652, 11.922], ["Si", 2.922, 1.265, 12.068], ["Mo", 0.403, 1.903, 12.155], ["Si", 5.405, 3.238, 12.352], ["Si", 7.936, 2.477, 12.373], ["Mo", 2.914, 3.844, 12.478], ["Si", 0.447, 4.555, 12.559], ["Si", 7.876, 5.162, 12.778], ["Mo", 5.396, 5.815, 12.792], ["Si", 2.804, 6.419, 12.866], ["Si", 10.485, 7.119, 13.026], ["Mo", 7.954, 7.738, 13.149], ["Si", 5.425, 8.379, 13.24], ["Si", 2.881, 8.987, 13.38], ["Mo", 10.496, 9.661, 13.49], ["Si", 7.964, 10.285, 13.586], ["Si", 5.41, 10.938, 13.707], ["Mo", 2.898, 11.583, 13.817], ["Si", 9.48, 0.289, 13.938], ["Si", 6.92, 0.932, 14.079], ["Mo", 4.412, 1.598, 14.155], ["Si", 1.894, 2.224, 14.265], ["Si", 9.49, 2.88, 14.377], ["Mo", 6.93, 3.515, 14.501], ["Si", 4.426, 4.16, 14.584], ["Si", 1.892, 4.809, 14.719], ["Mo", 9.478, 5.44, 14.779], ["Si", 6.931, 6.093, 14.918], ["Si", 4.377, 6.742, 15.023], ["Mo", 1.879, 7.374, 15.15], ["Si", 9.479, 8.011, 15.223], ["Si", 6.936, 8.669, 15.375], ["Mo", 4.414, 9.307, 15.478], ["Si", 1.898, 9.943, 15.58], ["Si", 9.474, 10.589, 15.714], ["Mo", 6.943, 11.231, 15.806], ["Si", 4.425, 11.874, 15.909], ["Si", 0.867, 0.608, 16.052], ["Mo", 8.462, 1.248, 16.146], ["Si", 5.938, 1.887, 16.252], ["Si", 3.401, 2.537, 16.384], ["Mo", 0.872, 3.176, 16.478], ["Si", 8.466, 3.812, 16.576], ["Si", 5.928, 4.468, 16.714], ["Mo", 3.402, 5.102, 16.806]], "upper_crystal": {"fills_the_heights_above_A": 16.855, "vectors_A": [[10.1225, 0.0, 0.0], [1.0175, 11.9165, 0.0], [2.5322, 1.9283, 0.3319]], "atoms_A": [["Mo", 3.402, 5.102, 16.806], ["Si", 2.389, 6.046, 19.031], ["Si", 1.394, 6.974, 21.218]]}}, "notes_on_the_results": {"doubts": ["This crystal has few states at its Fermi level, so a defect's energy settles slowly with the cell. Neither the bulk's cell nor the boundary's is shown to be large enough for the segregation energy.", "Fewer than two of the independent searches ended on a form that r²SCAN puts within 0.03 J/m² of this one, so a lower one may well exist.", "This conductor has so few channels that over a quarter find none across the boundary at the same wavevector of this repeat. A boundary with no short repeat may resist quite differently.", "In r²SCAN, PBEsol and LAK: a crystal has few channels. ", "Of the clean boundary. In LAK: the sum over k-points may be over 5% off."]}, "run_times": ["search for the boundary's low forms, on the learned potentials PET-MAD-XS and PET-MAD, 5 runs: 6,727 to 6,949 s each on 32 vCPUs (AMD EPYC, Intel Xeon).", "anneals by molecular dynamics, and relaxations with a learned potential, and not DFT (297 atoms): 554 s on one shared H100.", "r²SCAN relaxation of a form of the boundary, in our DFT code, 21 runs (297 atoms): 237 to 1,312 s each on 16 vCPUs (AMD EPYC, AMD EPYC 9755, Intel Xeon, Intel Xeon 6975P-C, Intel Xeon Platinum 8488C).", "r²SCAN relaxation of the guest in the perfect crystal, in our DFT code (288 atoms): 17 s on one H100.", "r²SCAN single point of the perfect supercell, in our DFT code, 2 runs (288 atoms): 12 to 54 s each on one H100.", "r²SCAN single point of the guest in the perfect crystal, in our DFT code (288 atoms): 89 s on one H100.", "PBEsol relaxation of the bulk, in our DFT code (3 atoms): 36 s on 16 vCPUs (AMD EPYC).", "PBEsol single point of the guest in the perfect crystal, in our DFT code (288 atoms): 54 s on one H100.", "PBEsol single point of the perfect supercell, in our DFT code (288 atoms): 28 s on one H100.", "RPBE relaxation of the bulk, in our DFT code (3 atoms): 35 s on 16 vCPUs (AMD EPYC).", "RPBE single point of the guest in the perfect crystal, in our DFT code (288 atoms): 48 s on one H100.", "RPBE single point of the perfect supercell, in our DFT code (288 atoms): 27 s on one H100.", "r²SCAN single point of the bicrystal with its guests, in our DFT code (297 atoms): 2,455 s on 32 vCPUs (AMD EPYC).", "r²SCAN single points of the grains' perfect crystals, in our DFT code (3 atoms): 10 s on one H200.", "PBEsol single point of the bicrystal with its guests, in our DFT code (297 atoms): 1,237 s on 32 vCPUs (Intel Xeon).", "PBEsol single points of the grains' perfect crystals, in our DFT code (3 atoms): 12 s on one H200.", "RPBE single point of the bicrystal with its guests, in our DFT code (297 atoms): 1,078 s on 32 vCPUs (AMD EPYC 9755).", "RPBE single points of the grains' perfect crystals, in our DFT code (3 atoms): 15 s on one H200.", "r²SCAN single point of the bicrystal, in our DFT code (297 atoms): 92 s on one H200.", "PBEsol single point of the bicrystal, in our DFT code (297 atoms): 47 s on one H200.", "RPBE single point of the bicrystal, in our DFT code (297 atoms): 51 s on one H200.", "r²SCAN transmission in our DFT code, 2 runs (510 atoms): 466 to 484 s each on one H100.", "PBEsol transmission in our DFT code, 2 runs (510 atoms): 385 to 451 s each on one H100.", "LAK transmission in our DFT code (510 atoms): 1,558 s on one H100.", "LAK transmission in our DFT code (510 atoms): 513 s on one H200."]}